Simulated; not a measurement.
{"formula": "WBrCl3", "space_group": "P-1", "property": "lattice thermal conductivity", "of": {"temperature_K": 600}, "method": {"name": "the phonons' Boltzmann equation with three-phonon, four-phonon and isotope scattering but none by spins, and wave-like tunnelling between branches, on forces from r²SCAN+U+rVV10", "program": "The DFT code, phono3py 4.13 and FourPhonon 1.3, with our own scripts for the force constants", "known_error": "Our test against measurement left out runs that failed such a check."}, "notes": ["Br and Cl are ordered here on sites with like surroundings, over which a real sample may mix them at random. The conductivity is the ordered model's. Scattering by disorder is left out, so the disordered alloy's may be several times lower, above all where it mixes unlike masses.", "The forces are those of the antiferromagnetic state that was calculated, at 0 K. Heat that the spins carry is left out, and so is their scattering of phonons. That scattering would lower the lattice's part, above all where the spins are disordered. In our test at 300 K, MnF₂, MnO and MnTe, and NiO and Fe₂O₃ with a U, came out at 0.7 to 1.4 times their measured conductivities, but Cr₂O₃ at 3.4 times.", "An element's sites are numbered in the order in which the structure lists them.", "Wavevectors q are in the reciprocal axes of the conventional cell.", "The values leave out spin–orbit coupling.", "The remaining notes are on the crystal's structure and ground state.", "The magnetic orders were compared without spin–orbit coupling, which is strong on W, and can change which is lowest.", "r²SCAN+U+rVV10 can choose the wrong magnetic order, or give one to a crystal that really has none.", "With a U, an order of the d orbitals can distort a crystal far more than it really does."], "caution": "Some of these results are doubtful; see the notes after them.", "structure": {"cell": {"a": 6.87, "b": 6.983, "c": 6.991, "alpha": 103.6, "beta": 115.73, "gamma": 108.1}, "sites": [["W", "2i", 0.2418, 0.0008, 0.2425], ["Br", "2i", 0.4827, 0.1896, 0.7014], ["Cl", "2i", 0.0144, 0.817, 0.8043], ["Cl", "2i", 0.0382, 0.2975, 0.7678], ["Cl", "2i", 0.4698, 0.705, 0.7435]], "relaxed_in": "r²SCAN+U+rVV10 (U = 3 eV on W)", "starting_structure": "a calculated one, made by putting other elements into a structure from the Materials Project or the Crystallography Open Database and relaxing it with the learned potential PET-OMat"}, "values": {"conductivity_W_per_m_K": null}, "ground_state": {"method": "r²SCAN+U+rVV10", "program": "dft", "energy_above_hull_meV_per_atom": 30, "magnetic_order": "antiferromagnetic"}, "notes_on_the_results": {"notes": ["The conductivity isn't settled, since the fitted force constants miss the harmonic forces by 5.2%, where the limit is 5%. That is a failure of the fit, which in a magnet or a metal can come of the electrons changing their state as the atoms move.", "Much of the heat would pass by tunnelling between modes, which this method overestimates in a crystal of weakly bound layers, chains or molecules. The solution itself came to 0.62 W/(m K), as a mean over directions. That and the figures below may be far off, and count as no values. The force constants were fitted to the forces in 70 randomly displaced supercells, with Born charges found by perturbation theory with PBEsol+U, on the crystal as relaxed in that, with a U of 6.2 eV on W.", "By direction, the solution came to 0.57 W/(m K) along a, 0.54 along b and 0.59 along c, and its principal values are 0.26, 0.36 and 1.23. The lowest lies 39° from the normal to a and c. The lowest isn't settled, since much of it is tunnelling between modes, which this method overestimates across weakly bound layers or chains. The middle principal value, 0.36, may be too high, since 29% of it is tunnelling between modes, which this method overestimates across weakly bound chains or molecules.", "The heat capacity is 1.57 MJ/(m³ K). In displacements as large as classical thermal motion's, the cubic forces are 26% of the harmonic ones. The strongest bonds set that figure, which says little of a loosely held atom. Over all the modes, most of which carry little heat, the phonons' widths are on average 7.2% of their frequencies, and would be 4.6% without four-phonon scattering. Four-phonon collisions make 28% of the scattering of those that carry the heat.", "Half of the heat is carried by phonons below 34 cm⁻¹, and nine tenths below 98, in a spectrum that reaches 385 and whose widest gap runs from 299 to 343. Half is carried by free paths of over 4.5 nm, in modes that hold 2.6% of the heat capacity. Half is carried by phonons that are faster than 1.5 km/s, and half by those that live longer than 2.7 ps. These medians follow whichever modes still carry the heat, so more scattering can raise them.", "By frequency, in steps of 20 cm⁻¹ from zero, the shares of the heat are 24, 35, 20, 5, 6, 3 and 2%, with 5% above 140. By branch, counted from the lowest at each wavevector, the first 6 carry 17, 23, 28, 7, 5 and 4%, and the other 24 together 16%.", "These are the 8 modes with the largest shares of the heat on this mesh of 891 wavevectors, each with its number of equivalent wavevectors, its frequency, speed and lifetime, and their joint share: branch 3 at q = (1/11, 0, 0), ×2, 16 cm⁻¹, 3.1 km/s, 22 ps, 2.8%; branch 3 at q = (0, 1/9, −1/9), ×2, 19 cm⁻¹, 3.0 km/s, 15 ps, 1.9%; branch 3 at q = (0, 0, 1/9), ×2, 19 cm⁻¹, 3.1 km/s, 14 ps, 1.8%; branch 3 at q = (1/11, −1/9, 0), ×2, 17 cm⁻¹, 3.0 km/s, 9.8 ps, 1.2%; branch 2 at q = (1/11, 0, 0), ×2, 10 cm⁻¹, 1.9 km/s, 18 ps, 0.8%; branch 3 at q = (1/11, 0, −1/9), ×2, 14 cm⁻¹, 2.4 km/s, 10 ps, 0.8%; branch 3 at q = (1/11, −1/9, 1/9), ×2, 31 cm⁻¹, 3.2 km/s, 6.7 ps, 0.8%; branch 3 at q = (0, 1/9, 0), ×2, 13 cm⁻¹, 2.2 km/s, 11 ps, 0.7%. The modes nearest Γ also stand for the longer waves that the mesh misses, so their shares, and those of the lowest frequencies, depend on the mesh. The four-phonon rates are sampled at random, so the lifetime and share of a mode that is scattered mostly that way can be far off.", "It would be 42% higher without four-phonon scattering, the same with one isotope of each element, and 5% lower by relaxation times, which treat every collision as resisting the flow. Tunnelling between modes gives 21% of it, or 0.13 W/(m K), which is left out of the shares of the heat above. Our own correction for the longest sound waves, which phono3py's mesh samples poorly, gives 6% of the conductivity. In grains of 100 nm, whose walls scatter every phonon, it is 0.58 W/(m K), or 94% as much. That includes 0.13 W/(m K) of tunnelling, which was calculated again with the walls' scattering added to the modes' widths. Of the heat in those grains, tunnelling aside, half is carried below 36 cm⁻¹ and nine tenths below 103, and the lowest three branches carry 66%. Tunnelling isn't calculated again for the mean values without four-phonon scattering and with one isotope of each element, but is held at 0.13 W/(m K).", "By the fitted force constants, the lowest optical mode at Γ is 34 cm⁻¹, with 58% of its kinetic energy on Cl (24% on Cl3 and 21% on Cl2) and 42% on Br; and the lowest mode of the waves that double the cell, at q = (0, 1/2, 0), is 18 cm⁻¹, with 50% of its kinetic energy on W, 27% on Cl and 24% on Br. Under 40 cm⁻¹ the fit can be off by tens of cm⁻¹, and can hide a weak instability. A mode can be low because its atoms are heavy, so these shares needn't show which atom is held most loosely.", "At 600 K its phonons are strongly damped. Heat then also shifts their frequencies, which is left out, and can change the value by a third or more.", "A separate calculation of its harmonic spectrum, by frozen waves, found no imaginary mode at its own wavevectors.", "The remaining notes are on the crystal's structure and ground state.", "The crystal's relaxation began in space group C2/m with 10 atoms in the primitive cell, and didn't keep that symmetry.", "A U works against bonds between atoms of Mo or W, and favours moments in their place. In this crystal, atoms of Mo or W have moments, and their polyhedra share edges or faces. Not all such neighbours really bond. But if these do, their moments, their couplings and the gap may be false, and a form with shorter bonds may be more stable.", "The gap in r²SCAN+U+rVV10 may be too narrow, but a U on Mo or W can also open a gap in a crystal that is really a metal."]}, "run_times": {"this_property": ["Drawing of randomly displaced supercells: 2 s on 4 vCPUs (AMD EPYC).", "r²SCAN+U+rVV10 single point, 74 runs (spin-polarised): from 2.9 min (60 atoms, 4 k-points) to 46 min (100 atoms, 8 k-points) on 16 vCPUs (Intel Xeon), summing to 15 h.", "PBEsol+U single point, 2 runs (20 atoms, 24 k-points, spin-polarised): 6 to 9 s each on 16 vCPUs (Intel Xeon).", "PBEsol+U single point, 2 runs (20 atoms, 12 k-points, spin-polarised, light settings): 15 to 19 s each on 4 vCPUs (Intel Xeon).", "PBEsol+U search for the lowest filling of the orbitals, 2 runs (20 atoms, spin-polarised, light settings): 32 s (4 k-points) and 2.0 min (8 k-points) on 4 vCPUs (Intel Xeon).", "PBEsol+U relaxation, 3 runs (20 atoms, spin-polarised): from 15 s (18 k-points, 2 steps) to 62 s (80 k-points, 2 steps) on 16 vCPUs (Intel Xeon), summing to 2.0 min.", "PBEsol+U single point with band energies, 3 runs (20 atoms, 80 k-points, spin-polarised): from 33 s (bands at 30 k-points) to 70 s (bands at 59 k-points) on 16 vCPUs (Intel Xeon), summing to 2.5 min.", "PBEsol+U DFPT permittivity and Born charges with their ground state (20 atoms, 32 k-points, 240-point k-mesh for the field's response in a reduced basis, spin-polarised): 9.4 min on 32 vCPUs (Intel Xeon).", "phono3py and FourPhonon, phonon Boltzmann transport with three-phonon scattering and randomly sampled four-phonon processes, after a fit of force constants to given forces (10 atoms, 891 three-phonon q-points): 9.7 min on 16 vCPUs (AMD EPYC).", "Together these used 241 vCPU-hours."]}}